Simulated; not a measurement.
{"formula": "KVH2Cl8", "space_group": "P-1", "property": "spin–orbit splittings at the band edges", "method": {"name": "r²SCAN with spin–orbit coupling", "program": "dft", "known_error": "In our tests on 11 semiconductors with no atom heavier than tellurium, r²SCAN's split-off energies were typically 5% under the measured ones (in Carrier and Wei, arXiv:cond-mat/0403409), while its gaps are usually too narrow, and its spin splittings have had only one test against measurement (Sakano et al., arXiv:1205.3005)."}, "notes": ["The bands, and so the gap, were made self-consistent with spin–orbit coupling, with no atom moved.", "The crystal has an inversion, which with time reversal keeps every level twofold, so no band's spins are split.", "Coordinates of k are in the reciprocal axes of the conventional cell."], "caution": "The crystal's structure or ground state is in some doubt; see the notes after the results.", "values": {"r²SCAN_gap_without_the_coupling_eV": 1.08, "r²SCAN_gap_with_the_coupling_eV": 1.08, "valence_top_at": "near k = (0.11, −0.4, 0.01)", "conduction_bottom_at": "zone-boundary point k = (0, 0, 0.5)", "valence_spin_splitting_meV": 0, "valence_spin_splitting_coefficient_α_eV_Å": 0, "conduction_spin_splitting_meV": 0, "conduction_spin_splitting_coefficient_α_eV_Å": 0}, "structure": {"cell": {"a": 5.943, "b": 6.052, "c": 8.54, "alpha": 75.2, "beta": 80.02, "gamma": 77}, "sites": [["K", "1a", 0, 0, 0], ["V", "1b", 0, 0, 0.5], ["H", "2i", 0.4585, 0.7115, 0.2748], ["Cl", "2i", 0.142, 0.2184, 0.2603], ["Cl", "2i", 0.0841, 0.2418, 0.634], ["Cl", "2i", 0.3561, 0.7749, 0.5252], ["Cl", "2i", 0.5114, 0.6969, 0.1222]], "relaxed_in": "r²SCAN+rVV10", "starting_structure": "a calculated one from the Alexandria database"}, "ground_state": {"method": "r²SCAN+rVV10", "program": "dft", "energy_above_hull_meV_per_atom": 36, "magnetic_order": "none"}, "notes_on_the_results": {"notes": ["Without the coupling, the conduction edge at the zone-boundary point k = (0, 0, 0.5) has three levels within 293 meV. With it, the second pair of levels there lies 131 meV higher than the first, and the third 299 meV higher. The closest fit to one threefold level has a split-off energy of 48 meV. That doesn't count as a value, since unrelated levels can fit so small an energy by chance.", "Without the coupling, the valence edge isn't a threefold level that lies clear of the other bands, so it gets no split-off energy.", "The remaining notes are on the crystal's structure and ground state.", "At its size, the gap in r²SCAN+rVV10 is typically 20 to 40% too narrow, by our tests, and can be under half the real one."]}, "run_times": {"this_property": ["r²SCAN single point (12 atoms, 36 k-points): 9 s on 4 vCPUs (Intel Xeon).", "r²SCAN single point (12 atoms, 144 k-points): 10 s on 16 vCPUs (Intel Xeon).", "r²SCAN single point with band energies, 2 runs (12 atoms, 36 k-points): 3 s (bands at 66 k-points) and 7 s (bands at 146 k-points) on 16 vCPUs.", "r²SCAN single point with band energies (12 atoms, 36 k-points, bands at 30 k-points): 8 s on 4 vCPUs (AMD EPYC).", "r²SCAN+SOC single point with band energies (12 atoms, 36 k-points, with a search for the band edges over many further k-points): 7 s on 16 vCPUs (AMD EPYC).", "Together these used 8.3 vCPU-minutes."]}}